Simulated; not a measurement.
{"formula": "MnP3O9", "space_group": "P2_12_12_1", "property": "electric field gradients and quadrupole couplings", "method": {"name": "r²SCAN+U (U = 1.7 eV on Mn)", "program": "dft", "known_error": "In our tests on 74 crystals, none a known magnet or with a U, 83 quadrupole couplings lay typically 10% from the measured ones, but small ones can be far off, and in four salts with nearly degenerate d orbitals Fe's Mössbauer splittings were mostly 1.6 to 3 times too large."}, "notes": ["The gradients are for atoms at rest. Vzz is the tensor's principal value of largest size. A coupling is the size of eQVzz/h, for the isotope's tabulated quadrupole moment Q (Stone, IAEA, INDC(NDS)-0833, 2021). A site's number counts its element's sites in the structure's order.", "The gradients are those of the magnetic state, whose order, uneven filling of the orbitals or slight distortion can give a site a gradient or an asymmetry that the structure's symmetry forbids. Where it makes a site's atoms differ, the largest is given. An NQR line leaves out the hyperfine field of that order, which would split it.", "The remaining notes are on the crystal's structure and ground state.", "In our tests on oxides, the gap in r²SCAN with a U missed measured ones by 0.5 eV on average, and was about as often too wide as too narrow.", "r²SCAN+U can choose the wrong magnetic order, or give one to a crystal that really has none."], "caution": "Some of these results are doubtful; see the notes after them.", "structure": {"cell": {"a": 8.285, "b": 8.324, "c": 8.873}, "sites": [["Mn", "4a", 0.1399, 0.1359, 0.3543], ["P", "4a", 0.0322, 0.6803, 0.8056], ["P", "4a", 0.1738, 0.5058, 0.3042], ["P", "4a", 0.2051, 0.1995, 0.9449], ["O", "4a", 0.0432, 0.2325, 0.8513], ["O", "4a", 0.0923, 0.1172, 0.5917], ["O", "4a", 0.0902, 0.5892, 0.177], ["O", "4a", 0.0936, 0.3618, 0.3723], ["O", "4a", 0.1341, 0.8178, 0.8624], ["O", "4a", 0.1508, 0.5406, 0.7469], ["O", "4a", 0.1614, 0.1675, 0.1027], ["O", "4a", 0.1873, 0.912, 0.3572], ["O", "4a", 0.2104, 0.6272, 0.4374]], "relaxed_in": "r²SCAN+U (U = 1.7 eV on Mn)", "starting_structure": "a calculated one from the Materials Project"}, "values": {"sites": {"Mn": {"Vzz_1e21_V_per_m2": -5.39, "asymmetry": 0.29, "Vzz_axis": "at 90° to its shortest bond (to O)", "isotope": "55Mn", "quadrupole_coupling_size_MHz": 43.0, "highest_NQR_line_MHz": 12.7}, "P1": {"Vzz_1e21_V_per_m2": -6.89, "asymmetry": 0.52}, "P2": {"Vzz_1e21_V_per_m2": -5.86, "asymmetry": 0.91}, "P3": {"Vzz_1e21_V_per_m2": -7.15, "asymmetry": 0.6}, "O1": {"Vzz_1e21_V_per_m2": 14.2, "asymmetry": 0.27, "isotope": "17O", "quadrupole_coupling_size_MHz": 8.79, "highest_NQR_line_MHz": 2.6}, "O2": {"Vzz_1e21_V_per_m2": 8.72, "asymmetry": 0.04, "isotope": "17O", "quadrupole_coupling_size_MHz": 5.4, "highest_NQR_line_MHz": 1.62}, "O3": {"Vzz_1e21_V_per_m2": 9.64, "asymmetry": 0.5, "isotope": "17O", "quadrupole_coupling_size_MHz": 5.97, "highest_NQR_line_MHz": 1.71}, "O4": {"Vzz_1e21_V_per_m2": 10.1, "asymmetry": 0.46, "isotope": "17O", "quadrupole_coupling_size_MHz": 6.25, "highest_NQR_line_MHz": 1.81}, "O5": {"Vzz_1e21_V_per_m2": 10.6, "asymmetry": 0.37, "isotope": "17O", "quadrupole_coupling_size_MHz": 6.55, "highest_NQR_line_MHz": 1.92}, "O6": {"Vzz_1e21_V_per_m2": 13.5, "asymmetry": 0.46, "isotope": "17O", "quadrupole_coupling_size_MHz": 8.35, "highest_NQR_line_MHz": 2.41}, "O7": {"Vzz_1e21_V_per_m2": 9.47, "asymmetry": 0.15, "isotope": "17O", "quadrupole_coupling_size_MHz": 5.86, "highest_NQR_line_MHz": 1.75}, "O8": {"Vzz_1e21_V_per_m2": 10.7, "asymmetry": 0.33, "isotope": "17O", "quadrupole_coupling_size_MHz": 6.61, "highest_NQR_line_MHz": 1.94}, "O9": {"Vzz_1e21_V_per_m2": 14.0, "asymmetry": 0.39, "isotope": "17O", "quadrupole_coupling_size_MHz": 8.68, "highest_NQR_line_MHz": 2.53}}}, "ground_state": {"method": "r²SCAN+U", "program": "dft", "energy_above_hull_meV_per_atom": 9, "magnetic_order": "antiferromagnetic"}, "notes_on_the_results": {"notes": ["By Löwdin's projections, Mn's d orbitals hold 4.90 electrons, and dxy + dx²−y² − (dxz + dyz)/2 − dz² is −0.47, with z along the axis of Vzz. These counts move charge from anions to cations, so they compare only between sites with like neighbours, and to about 0.03 electron. A positive imbalance makes Vzz more positive, but uneven p orbitals, which aren't counted, often outweigh it.", "Where the asymmetry is near 1, Vzz's sign and axis say little.", "The remaining notes are on the crystal's structure and ground state.", "The crystal lies 9 meV per atom above another structure of this formula, one from the Materials Project in space group Pccn.", "The electrons with a U may settle in several states, and this is the lowest that a search found in this cell."]}, "run_times": {"this_property": ["r²SCAN+U single point with electric field gradients (52 atoms, 72 k-points, spin-polarised): 5.6 min on 16 vCPUs (Intel Xeon).", "r²SCAN+U single point (52 atoms, 72 k-points, spin-polarised): 4.2 min on 16 vCPUs (Intel Xeon).", "Together these used 2.6 vCPU-hours."]}}